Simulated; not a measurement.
{"series": "added H (1 for each (1×1) cell), on bare (0001) faces of the class: layered", "what_changes": "the material, and with it the slab's cell and thickness", "about": "These values are gathered from the members' own records, and the series may have further members that aren't given here. A pair of members is compared in the methods that have both. The methods disagree on it if two put it in opposite orders, each by more than any stated margin, and it's otherwise too close to tell if one is within that margin. Signs are counted likewise. A percentage is null where the mean size is within the margin. Agreement between methods doesn't show that they're right.", "quantities": [{"quantity": "the mean energy of 1/2 H₂(g) → H(surface), in eV"}, {"quantity": "the rise of the vacuum level over the slab's inside, in eV", "methods_and_checks": ["r²SCAN+rVV10, on the lowest structures that a search on learned potentials and DFT's relaxations found. A mean or a change counts from the starting surface. RPBE, rev-vdW-DF2 and HSE06 are single points on the r²SCAN+rVV10 structures and lattice, and of those only rev-vdW-DF2 has dispersion. The cell keeps the untreated lattice, so a modified layer can be strained. Energies have no zero-point, thermal or spin–orbit terms, and none is a barrier. These values haven't been checked against measurements. A rebuilt layer's shift of levels depends on the structure that its search ended in, which all the methods share. In 76 such layers a second search moved it by a mean 22% (0.24 eV) in r²SCAN+rVV10, and by up to 2 eV, with a change of sign. It moved 78 plain overlayers' shifts by a mean 4%, and seven of those by 0.05 to 0.5 eV."], "members": [{"member": "a monolayer of MoS₂, at 11.5 per nm²", "r²SCAN+rVV10": -0.4, "RPBE": -0.38, "rev-vdW-DF2": -0.39, "HSE06": -0.41}, {"member": "a monolayer of WS₂, at 11.5 per nm²", "r²SCAN+rVV10": -1.48, "RPBE": -1.4, "rev-vdW-DF2": -1.41, "HSE06": -1.52}], "agreement": {"margin": 0.03, "all methods": {"on_each_member's_sign": {"agree": 2, "disagree": 0}, "on_each_pair's_order": {"agree": 1, "disagree": 0}}, "RPBE against r²SCAN+rVV10": {"on_each_member's_sign": {"agree": 2, "disagree": 0}, "on_each_pair's_order": {"agree": 1, "disagree": 0}, "mean_difference": 0.05, "mean_absolute_difference_as_percent_of_the_mean_size": 5.3, "mean_absolute_difference_in_changes_between_members_as_percent_of_their_mean_size": 5.6}, "rev-vdW-DF2 against r²SCAN+rVV10": {"on_each_member's_sign": {"agree": 2, "disagree": 0}, "on_each_pair's_order": {"agree": 1, "disagree": 0}, "mean_difference": 0.04, "mean_absolute_difference_as_percent_of_the_mean_size": 4.3, "mean_absolute_difference_in_changes_between_members_as_percent_of_their_mean_size": 5.6}, "HSE06 against r²SCAN+rVV10": {"on_each_member's_sign": {"agree": 2, "disagree": 0}, "on_each_pair's_order": {"agree": 1, "disagree": 0}, "mean_difference": -0.025, "mean_absolute_difference_as_percent_of_the_mean_size": 2.7, "mean_absolute_difference_in_changes_between_members_as_percent_of_their_mean_size": 2.8}}}]}